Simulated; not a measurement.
{"formula": "GaP0.969N0.031", "space_group": "F-43m", "property": "random alloy", "of": {"alloy": "GaP1-xNx", "x": 0.031}, "method": {"name": "r²SCAN on a special quasirandom cell of 130 atoms, at 0 K and without the entropy of mixing; the gap is HSE06's without spin–orbit coupling, self-consistent on one k-point, plus what a dense mesh adds in the end members, and with degenerate band edges averaged", "program": "The DFT code, and icet 4.0 for the arrangement", "known_error": "In our tests on 14 alloys of tetrahedral semiconductors, the gap (with spin–orbit coupling, where that was calculated) was on average 0.2 eV narrower than the measured one (mostly at low temperature)."}, "notes": ["The gap with spin–orbit coupling is HSE06's, less the 0.03 eV that the coupling takes from the end members' gaps in r²SCAN, in proportion.", "In our tests two codes' mixing energies differed by up to 1.3 meV per atom, which here would be 0.09 eV in the interaction parameter.", "The cell holds only 2 N atoms, so it is a rough stand-in for a random alloy, above all for the bowing.", "The distances are means over each shared site's 4 nearest atoms.", "The formation energy is relative to α-Ga, black P (measured enthalpies usually start from red P or else from white P, which lies higher) and N₂ molecules.", "Coordinates of k are in the reciprocal axes of the conventional cell."], "structure": {"cell": {"a": 5.421}, "sites": [["Ga", "4a", 0, 0, 0], [{"P": 0.969, "N": 0.031}, "4c", 0.25, 0.25, 0.25]], "relaxed_in": "r²SCAN", "starting_structure": "one between the relaxed GaP and GaN, both begun in the structure of GaP, which is a measured one from the Crystallography Open Database"}, "values": {"band_gap_eV": 2.24, "band_gap_with_spin_orbit_eV": 2.21, "gap_type": "indirect", "valence_top_at": "Γ", "conduction_bottom_at": "near k = (0.85, 0, 0)", "bowing_at_this_x_eV": 3.28, "end_members_gaps_in_this_structure_eV": {"GaP": 2.26, "GaN": 3.0}, "mixing_energy_meV_per_atom": 18.9, "interaction_parameter_eV_per_shared_site": 1.268, "formation_energy_eV_per_atom": -0.511, "density_g_per_cm3": 4.18, "volume_Å3_per_atom": 19.91, "volume_above_vegards_law_percent": -0.1, "mean_nearest_neighbour_distances_Å": {"Ga–P": 2.36, "Ga–N": 2.05}}, "ground_state": {"method": "r²SCAN", "program": "dft", "energy_above_hull_meV_per_atom": 19}, "notes_on_the_results": {"notes": ["The bowing is of the gap from Γ to near k = (0.85, 0, 0), which is 2.26 eV in GaP and 4.69 in GaN.", "The structure is the supercell's average, in GaP's symmetry, and the atoms lie up to 0.32 Å from its sites. A learned potential took the relaxation's first steps, and DFT finished it."]}, "run_times": {"this_property": ["r²SCAN single point, 6 runs (2 atoms): from 5 s (1,024 k-points) to 10 s (520 k-points) on 4 vCPUs, summing to 41 s.", "r²SCAN relaxation, 2 runs (2 atoms): 5 s (6×6×6 k-mesh, 4 steps) and 5 s (7×7×7 k-mesh, 2 steps) on 4 vCPUs.", "r²SCAN relaxation (130 atoms, 2×2×2 k-mesh, 4 steps): 2.1 min on 16 vCPUs (AMD EPYC).", "r²SCAN single point with band energies, 7 runs (2 atoms): from 4 s (6×6×6 k-mesh, bands at 69 k-points) to 6 s (65 k-points, bands at 4 k-points) on 4 vCPUs, summing to 36 s.", "r²SCAN single point with band energies (130 atoms, 1 k-point, bands at 8 k-points): 85 s on 16 vCPUs (AMD EPYC).", "The learned potential PET-MAD, first guess at the structure, which DFT may not use (2 atoms): 13 s on 4 vCPUs (AMD EPYC).", "The learned potential PET-MAD, relaxations of the shaken end members, with the choice of their supercell (130 atoms): 86 s on 4 vCPUs (AMD EPYC).", "HSE06 single point with band energies, 4 runs (2 atoms, bands at 4 k-points): from 5 s (6×6×6 k-mesh) to 8 s (65 k-points) on 16 vCPUs (AMD EPYC), summing to 25 s.", "icet and the learned potential PET-MAD, search for a special quasirandom structure, and its relaxation to start DFT from (130 atoms): 56 s on 4 vCPUs (AMD EPYC).", "r²SCAN+SOC single point with band energies, 2 runs (2 atoms, 65 k-points, bands at 4 k-points): 8 to 10 s each on 4 vCPUs (AMD EPYC).", "HSE06 single point with unfolded bands (130 atoms, 1 k-point, bands at 3 k-points): 79 min on 32 vCPUs (AMD EPYC).", "Together these used 43 vCPU-hours.", "Its runs, timed or not, include those on its pure end members."]}}